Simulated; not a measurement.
{"formula": "Ga2O3", "space_group": "C2/m", "property": "a dopant's or impurity's charge states, levels and formation energy", "of": {"defect": "Be on Ga's site", "site": ["Ga", "4i", 0.0905, 0, 0.2948]}, "series": ["Guests on Ga's site in Ga2O3 (C2/m)", "Be on Ga's site in different crystals"], "results": {"r²SCAN": {"method": {"name": "r²SCAN supercell at one k-point, searched from several starting structures in PBEsol, with more supplied afterwards, corrected for its size, and set against HSE06's band edges, with the energies of the states that are stable or nearly so from a larger supercell of 160 atoms", "program": "VASP 6.6.1 for the supercells and the alignment of the band edges, and our DFT code for the host's permittivities, gap in HSE06 and competing phases, with our own scripts for the search, the relaxations and the size correction", "known_error": "As it's run here, 23 levels of single acceptors were 0.20 eV from measured ones on average, or 48% of their mean depth, and mostly too deep. It gave no value for 1 more, which may be the harder ones. The tests of the method as it's run here weren't blind: the calculation, and our rules for which values count, were refined after results on those cases had been seen, though nothing was fitted to them. With earlier builds and no larger supercell, a blind test missed our pass mark on 15 acceptors, whose depths were 0.20 eV from measured ones on average (75% of the mean depth), and mostly too large. Localised holes have come out as much as 0.8 eV too deep, which for Zn in Ga₂O₃ was 108% of the measured depth. Formation energies were checked only for 8 interstitial 3d metals in Si, and were 0.43 eV (16%) from measured ones on average, and mostly too low.", "formation_energies": "They are VASP's, all raised by 0.14 eV, which is our DFT code's difference from it on single points at a charge of −1, each with its own elements. That is because VASP's PAW files here are lighter."}, "values": {"host_band_gap_in_HSE06_eV": 4.2, "stable_charges": [1, 0, -1], "further_charges_may_be_stable": true, "transition_levels": [{"charges": "+1/0", "above_valence_band_eV": null, "below_conduction_band_eV": null}, {"charges": "0/-1", "rests_on": "the carrier's orbital in the distorted cell without it, which avoids self-interaction", "above_valence_band_eV": 1.6, "below_conduction_band_eV": 2.6, "kind": "hole localised at the defect"}], "formation_energy_with_fermi_level_at_valence_band_top_eV": {"+1": 1.68, "0": 1.93, "-1": 3.53}, "growth_for_these_energies": {"favours_the_defect": "most", "chemical_potentials_from_elements_at_0_K_eV": {"Be": -4.85, "Ga": -3.57}, "in_equilibrium_with": ["O₂ gas at 1000 K and 1 bar", "solid BeO from the Materials Project"]}, "unpaired_electrons": {"+1": 0, "0": 1, "-1": 0}, "capture_of_a_carrier": {"charge_before": 0, "captures": "electron", "zero_phonon_line_eV": 2.6, "relaxation_energy_eV": 1.19, "mean_phonon_energy_meV": 61, "huang_rhys_factor": 19.5, "classical_barrier_to_nonradiative_capture_eV": 0.41, "emission_peak_if_radiative_eV": 1.4, "emission_width_at_300_K_eV": 0.7}}, "bader_charges": {"method": "Bader's partition of r²SCAN's density in our DFT code, on VASP's structures and spins, in units of e. They are usually much smaller than formal charges.", "by_the_cell's_charge": {"+3": {"guest": 1.76, "atom_that_it_replaces": 1.95, "nearest_neighbours": [{"element": "O", "count": 4, "mean_charge": -1.26, "in_the_perfect_crystal": -1.33}]}, "+1": {"guest": 1.76, "atom_that_it_replaces": 1.95, "nearest_neighbours": [{"element": "O", "count": 4, "mean_charge": -1.12, "in_the_perfect_crystal": -1.33}]}, "−1": {"guest": 1.77, "atom_that_it_replaces": 1.95, "nearest_neighbours": [{"element": "O", "count": 4, "in_the_perfect_crystal": -1.33}]}}}, "second_code": {"method": "Our DFT code repeated the stable states in r²SCAN as single points on VASP's structures and spins, with its own PAW files and its own energies of the elements. It then searched each for a lower electronic state, with the spin free and the atoms held. The structures, the band edges, any change in a larger supercell and any hydrogen-like estimate are taken from the first calculation, so those aren't checked. For a localised carrier only the closed shell at its structure was repeated, since its energy is taken from that.", "levels_above_valence_band": {"(0/−1)": {"VASP_eV": 1.6, "dft_eV": 1.58, "difference_as_percent_of_the_gap": -0.5}}, "formation_energy_from_the_elements_in_mid_gap": {"VASP_eV": 0.01, "dft_eV": 0.15}, "search_by_charge": {"+3": "It found no state more than 0.05 eV lower.", "+1": "It found no state more than 0.05 eV lower.", "−1": "It found no state more than 0.05 eV lower."}}}, "HSE06": {"method": {"name": "HSE06 supercell at one k-point, with the atoms relaxed from where r²SCAN left them after a search in PBEsol, and also from where the other hybrid did, and from the structures that were supplied afterwards, and corrected for its size, with r²SCAN's changes of energy in a larger supercell of 160 atoms", "program": "Our DFT code, after the semilocal runs in VASP 6.6.1, with our own scripts for the search, the relaxations and the size correction", "known_error": "As it's run here, 22 levels of single acceptors were 0.12 eV from measured ones on average, or 29% of their mean depth. It gave no value for 2 more, which may be the harder ones. The tests of the method as it's run here weren't blind: the calculation, and our rules for which values count, were refined after results on those cases had been seen, though nothing was fitted to them. It usually binds a localised hole less deeply than the study in r²SCAN does."}, "values": {"host_band_gap_eV": 4.21, "stable_charges": [2, 1, 0, -1], "transition_levels": [{"charges": "+2/+1", "above_valence_band_eV": 0.62, "below_conduction_band_eV": 3.59}, {"charges": "+1/0", "above_valence_band_eV": 0.96, "below_conduction_band_eV": 3.25}, {"charges": "0/-1", "above_valence_band_eV": 1.22, "below_conduction_band_eV": 2.99}], "capture_of_a_carrier": {"charge_before": 0, "captures": "electron", "zero_phonon_line_eV": 2.99, "relaxation_energy_eV": 1.55, "mean_phonon_energy_meV": 58, "huang_rhys_factor": 26.6, "classical_barrier_to_nonradiative_capture_eV": 0.33, "emission_peak_if_radiative_eV": 1.44, "emission_width_at_300_K_eV": 0.79}}}, "DD-RSH-CAM": {"method": {"name": "DD-RSH-CAM supercell at one k-point, with the atoms relaxed from where r²SCAN left them after a search in PBEsol, and also from where the other hybrid did, and from its own state with a further hole, and from the structures that were supplied afterwards, and corrected for its size, with r²SCAN's changes of energy in a larger supercell of 160 atoms", "program": "Our DFT code, after the semilocal runs in VASP 6.6.1, with our own scripts for the search, the relaxations and the size correction", "known_error": "As it's run here, 20 levels of single acceptors were 0.53 eV from measured ones on average, or 122% of their mean depth, and mostly too deep. We count that as a miss. It gave no value for 4 more, which may be the harder ones. The tests of the method as it's run here weren't blind: the calculation, and our rules for which values count, were refined after results on those cases had been seen, though nothing was fitted to them. Localised holes have come out over 1 eV too deep, which for Li in MgO is over 150% of the measured depth."}, "values": {"host_band_gap_eV": 5.72, "stable_charges": [2, 1, 0, -1], "further_charges_may_be_stable": true, "transition_levels": [{"charges": "+2/+1", "above_valence_band_eV": 1.85, "below_conduction_band_eV": 3.88}, {"charges": "+1/0", "above_valence_band_eV": 1.91, "below_conduction_band_eV": 3.82}, {"charges": "0/-1", "above_valence_band_eV": 2.6, "below_conduction_band_eV": 3.12}], "capture_of_a_carrier": {"charge_before": 0, "captures": "electron", "zero_phonon_line_eV": 3.12, "relaxation_energy_eV": 1.74, "mean_phonon_energy_meV": 58, "huang_rhys_factor": 29.9, "classical_barrier_to_nonradiative_capture_eV": 0.27, "emission_peak_if_radiative_eV": 1.38, "emission_width_at_300_K_eV": 0.83}}}}, "formation_energy_from_the_elements_in_mid_gap": {"about": "The guest comes from its element at 0 K, and any atom that it replaces returns to its own, so no compound limits their chemical potentials. The Fermi level is in the middle of HSE06's gap, and each method has its own lowest charge there. The elements have r²SCAN's structures and magnetic orders in each method, but for weak moments and moves worth under 0.05 eV, and any change that r²SCAN found in a larger supercell is added in each, unless the notes on HSE06 say otherwise. Unless it's noted otherwise, the r²SCAN and rev-vdW-DF2 values are VASP's, shifted by our DFT code's difference from it on single points in r²SCAN. The HSE06 value comes from the same code and supercells as its levels, with no dispersion forces. The rev-vdW-DF2 value comes from single points in VASP on r²SCAN's structures and spins, at each charge within 0.5 eV of the lowest in r²SCAN. HSE06's and rev-vdW-DF2's formation energies haven't been checked against measurements.", "r²SCAN": {"program": "VASP, shifted towards our DFT code", "charge": -1, "energy_eV": 0.15}, "HSE06": {"program": "our DFT code", "charge": -1, "energy_eV": 0.2, "by_charge_with_fermi_level_at_valence_band_top_eV": {"+2": -0.49, "+1": 0.12, "0": 1.08, "−1": 2.3}}, "rev-vdW-DF2": {"program": "VASP, shifted towards our DFT code", "charge": -1, "energy_eV": -0.2}, "agreement": {"on_the_sign": "they disagree", "spread_eV": 0.4, "spread_as_percent_of_the_mean_size": 218}}, "explaining_quantities": {"about": "These are for the first supercell, and the charges that came out stable, except those whose energy is only an estimate. Each functional relaxes from the last one's structure, and stops once it's predicted to gain under 8 meV more (16 in r²SCAN, after its first step), so distances may be a few hundredths of an Å off its own minimum, or still the last one's. One k-point can split bonds that should be equal, by as much as 6% for a soft centre in a narrow gap, and so a splitting of that size doesn't show a real distortion. A guest's move off its site may be false too. Orbitals are Kohn–Sham ones at the supercell's one k-point, which misses the band edges, and count from that functional's own valence-band top with no correction for the cell's charge, so they aren't transition levels. The nearest atoms needn't all be bonded.", "host_band_edges_on_r²SCAN's_structure_with_the_mean_potentials_aligned": {"r²SCAN": {"valence_band_top_eV": 0.0, "conduction_band_bottom_eV": 3.0}, "HSE06": {"valence_band_top_eV": -0.86, "conduction_band_bottom_eV": 3.34}}, "host_static_permittivity_in_r²SCAN_principal_values": [10.1, 10.5, 12.4], "r²SCAN": {"moments_and_shares": "within VASP's atomic spheres", "nearest_atoms_of_the_replaced_atom_Å": {"O": [1.84, 1.84, 1.84, 1.87]}, "by_charge": {"+3": {"is_settled": false, "nearest_atoms_Å": {"O": [1.59, 1.62, 1.74, 1.74]}, "guest_off_its_site_Å": 1.66, "largest_move_of_a_host_atom_Å": 1.89, "the_cell's_moment_μB": 0, "highest_filled_orbital": {"eV": 0.13, "percent_on_the_guest": 1}, "lowest_empty_orbital": {"eV": 3.64, "percent_on_the_guest": 0}}, "+1": {"nearest_atoms_Å": {"O": [1.56, 1.58, 1.67, 1.68]}, "guest_off_its_site_Å": 0.41, "largest_move_of_a_host_atom_Å": 0.9, "the_cell's_moment_μB": 0, "highest_filled_orbital": {"eV": 0.11, "percent_on_the_guest": 0}, "lowest_empty_orbital": {"eV": 3.51, "percent_on_the_guest": 0}}, "0": {"nearest_atoms_Å": {"O": [1.62, 1.62, 1.7, 1.81]}, "guest_off_its_site_Å": 0.19, "largest_move_of_a_host_atom_Å": 0.23, "percent_of_the_trapped_carrier_on_the_guest": 0}, "-1": {"nearest_atoms_Å": {"O": [1.64, 1.64, 1.68, 1.8]}, "guest_off_its_site_Å": 0.07, "largest_move_of_a_host_atom_Å": 0.18, "the_cell's_moment_μB": 0, "highest_filled_orbital": {"eV": 0.22, "percent_on_the_guest": 0}, "lowest_empty_orbital": {"eV": 3.91, "percent_on_the_guest": 0}}}}, "HSE06": {"moments_and_shares": "Hirshfeld's and Voronoi's, in our DFT code", "nearest_atoms_of_the_replaced_atom_Å": {"O": [1.83, 1.84, 1.84, 1.87]}, "by_charge": {"+2": {"nearest_atoms_Å": {"O": [1.51, 1.51, 1.65, 2.14]}, "guest_off_its_site_Å": 0.7, "largest_move_of_a_host_atom_Å": 1.07, "the_cell's_moment_μB": 1, "moment_on_the_guest_μB": 0.01, "highest_filled_orbital": {"eV": -0.06, "percent_on_the_guest": 0}, "lowest_empty_orbital": {"eV": 2.48, "percent_on_the_guest": 1}}, "+1": {"nearest_atoms_Å": {"O": [1.57, 1.58, 1.67, 1.67]}, "guest_off_its_site_Å": 0.4, "largest_move_of_a_host_atom_Å": 0.89, "the_cell's_moment_μB": 0, "highest_filled_orbital": {"eV": 0.14, "percent_on_the_guest": 1}, "lowest_empty_orbital": {"eV": 4.96, "percent_on_the_guest": 0}}, "0": {"nearest_atoms_Å": {"O": [1.62, 1.62, 1.68, 1.85]}, "guest_off_its_site_Å": 0.25, "largest_move_of_a_host_atom_Å": 0.23, "the_cell's_moment_μB": 1, "moment_on_the_guest_μB": 0.01, "highest_filled_orbital": {"eV": 0.03, "percent_on_the_guest": 1}, "lowest_empty_orbital": {"eV": 2.34, "percent_on_the_guest": 1}}, "-1": {"nearest_atoms_Å": {"O": [1.64, 1.65, 1.68, 1.81]}, "guest_off_its_site_Å": 0.07, "largest_move_of_a_host_atom_Å": 0.17, "the_cell's_moment_μB": 0, "highest_filled_orbital": {"eV": 0.19, "percent_on_the_guest": 1}, "lowest_empty_orbital": {"eV": 5.13, "percent_on_the_guest": 0}}}}, "DD-RSH-CAM": {"moments_and_shares": "Hirshfeld's and Voronoi's, in our DFT code", "nearest_atoms_of_the_replaced_atom_Å": {"O": [1.83, 1.83, 1.83, 1.87]}, "by_charge": {"+3": {"is_settled": false, "nearest_atoms_Å": {"O": [1.52, 1.55, 1.57, 2.29]}, "guest_off_its_site_Å": 1.63, "largest_move_of_a_host_atom_Å": 1.97, "the_cell's_moment_μB": 0, "highest_filled_orbital": {"eV": 0.1, "percent_on_the_guest": 2}, "lowest_empty_orbital": {"eV": 6.47, "percent_on_the_guest": 1}}, "+2": {"nearest_atoms_Å": {"O": [1.5, 1.51, 1.64, 2.15]}, "guest_off_its_site_Å": 0.7, "largest_move_of_a_host_atom_Å": 1.08, "the_cell's_moment_μB": 1, "moment_on_the_guest_μB": 0.01, "highest_filled_orbital": {"eV": -0.07, "percent_on_the_guest": 0}, "lowest_empty_orbital": {"eV": 4.76, "percent_on_the_guest": 1}}, "+1": {"nearest_atoms_Å": {"O": [1.57, 1.59, 1.65, 1.67]}, "guest_off_its_site_Å": 0.4, "largest_move_of_a_host_atom_Å": 0.88, "the_cell's_moment_μB": 0, "highest_filled_orbital": {"eV": 0.18, "percent_on_the_guest": 1}, "lowest_empty_orbital": {"eV": 6.55, "percent_on_the_guest": 0}}, "0": {"nearest_atoms_Å": {"O": [1.61, 1.61, 1.69, 1.87]}, "guest_off_its_site_Å": 0.27, "largest_move_of_a_host_atom_Å": 0.22, "the_cell's_moment_μB": 1, "moment_on_the_guest_μB": 0.01, "highest_filled_orbital": {"eV": 0.06, "percent_on_the_guest": 1}, "lowest_empty_orbital": {"eV": 4.92, "percent_on_the_guest": 2}}, "-1": {"nearest_atoms_Å": {"O": [1.65, 1.65, 1.69, 1.85]}, "guest_off_its_site_Å": 0.08, "largest_move_of_a_host_atom_Å": 0.15, "the_cell's_moment_μB": 0, "highest_filled_orbital": {"eV": 0.18, "percent_on_the_guest": 1}, "lowest_empty_orbital": {"eV": 6.68, "percent_on_the_guest": 0}}}}}, "structure": {"host": {"relaxed_in": "r²SCAN", "relaxed_by": "our DFT code", "cell": {"a": 12.256, "b": 3.04, "c": 5.809, "beta": 103.81}, "sites": [["Ga", "4i", 0.0905, 0, 0.2948], ["Ga", "4i", 0.3413, 0, 0.1856], ["O", "4i", 0.1642, 0, 0.6091], ["O", "4i", 0.1733, 0, 0.0635], ["O", "4i", 0.4963, 0, 0.7562]], "starting_structure": "a measured one from the Crystallography Open Database"}, "defect_in_r²SCAN": {"supercell_vectors_Å": [[7.517, 1.52, -5.638], [-6.128, 7.599, -0.002], [4.74, 7.599, 5.643]], "the_16_nearest_atoms_from_the_guest_by_charge_Å": {"+3, not settled": [["O", -0.13, -0.04, -1.59], ["O", -1.23, 0.25, 1.03], ["O", 1.06, -1.36, 0.24], ["O", 1.13, 1.31, 0.23], ["Ga", 1.88, -0.04, -1.21], ["O", -2.41, 0.14, 0.22], ["Ga", 1.69, -1.52, 2.0], ["Ga", 1.72, 1.49, 2.01], ["O", -2.67, 1.4, -0.49], ["Ga", -0.14, 1.43, -2.97], ["Ga", -1.56, 2.94, -0.22], ["O", -0.29, 2.93, -1.56], ["Ga", -0.15, -1.52, -2.97], ["O", 1.87, 1.52, -2.35], ["O", 1.9, -1.6, -2.34], ["O", -0.22, -3.03, -1.65]], "+1": [["O", -0.94, 1.24, -0.01], ["O", 1.24, -0.14, -0.96], ["O", -0.71, -1.44, 0.43], ["O", 0.02, -0.7, 1.52], ["Ga", -0.05, 2.79, 0.37], ["Ga", 1.45, 1.33, -2.34], ["O", -0.45, 1.33, -2.75], ["O", -0.49, -1.69, -2.54], ["Ga", 3.13, -0.18, -0.25], ["Ga", -2.87, 1.33, -0.26], ["Ga", 1.44, -1.67, -2.31], ["O", 2.78, 1.34, 0.91], ["O", -2.77, -0.21, -1.64], ["Ga", 0.08, -3.2, 0.42], ["O", 1.29, 2.86, -0.94], ["Ga", -1.46, -0.18, -2.98]], "0": [["O", -0.87, 1.36, -0.11], ["O", -0.87, -1.36, -0.11], ["O", 1.32, 0.0, -1.06], ["O", 0.42, 0.0, 1.76], ["Ga", 0.04, 2.93, 0.18], ["Ga", 0.04, -2.93, 0.17], ["Ga", -2.78, -1.48, -0.43], ["Ga", -2.78, 1.49, -0.44], ["Ga", 3.22, -0.01, -0.42], ["O", -2.67, 0.0, -1.86], ["Ga", 1.54, -1.49, -2.47], ["O", -0.35, -1.52, -2.88], ["Ga", 1.53, 1.5, -2.48], ["O", -0.36, 1.53, -2.88], ["O", -3.26, 0.01, 0.72], ["O", 2.93, 1.51, 0.74]], "-1": [["O", -0.87, 1.36, -0.28], ["O", -0.87, -1.36, -0.29], ["O", 0.46, 0.0, 1.61], ["O", 1.32, 0.0, -1.22], ["Ga", 0.05, 2.93, -0.01], ["Ga", 0.04, -2.93, -0.02], ["Ga", 0.19, -1.47, 2.82], ["Ga", 0.2, 1.47, 2.83], ["Ga", -2.76, 1.49, -0.62], ["Ga", -2.77, -1.49, -0.62], ["Ga", 3.2, 0.0, -0.59], ["O", -3.25, 0.0, 0.54], ["O", -2.67, 0.0, -2.04], ["O", 2.96, 1.54, 0.55], ["O", 2.96, -1.55, 0.56], ["Ga", 1.54, -1.49, -2.64]]}}}, "notes": {"on all the methods": ["Charges from +3 to −1 were calculated, in a supercell of 80 atoms whose images lie 9.5 Å apart. There, at one mean-value k-point, away from Γ, VASP relaxed 99 defect structures with PBEsol, and then, with r²SCAN, the best at each charge that the defect held. A relaxation stops, often at its first step in the second functional, once it is predicted to gain under 4 meV more in the first or 8 meV in the second (16 after its first step), and that gain is counted. One that runs out of steps may have up to 50 meV left. The size correction (after Kumagai and Oba) uses a static permittivity of 10.1 to 12.5 by axis. Of the structures in PBEsol, 44 began from random distortions on the reported site, at charges of +3, +2, +1, 0 and −1, and 22 of these came to no usable end. Where PBEsol left other forms near the best there, the lowest few were relaxed in r²SCAN too. Last, two in PBEsol began from the best structure of a nearby charge. That stage found no clearly lower state that is counted. After all that, two more structures on the reported site were supplied, since other runs of ours suggested a lower state or a further stable charge. At +2 there was one from a separate search of ours for the same defect, in r²SCAN and HSE06, whose moves of the atoms were copied from a wider supercell. At +3 there was one that we had relaxed from HSE06's structure in a first pass. Each was relaxed in r²SCAN in the first supercell and, if it was sound there, in the larger one, which decides. That lowered r²SCAN's own state by 0.56 eV at +3. At +2 it gave no clearly lower state that is counted in r²SCAN. No such find was supplied at other charges, whose changes in the larger supercell stay as they were. Any other site is compared with this one as it was before those finds. Each of two sites of Ga had its own search through the charges. The numbers here are for the site Ga1, on which the defect costs least in r²SCAN, to within 0.05 eV, at a charge of 0.", "The levels on the other site are only for information, and are from r²SCAN's energies in the first supercell, counted from HSE06's valence-band top. On Ga2 it costs 0.94 eV more in mid-gap, and has (+1/0) unsettled at 0.20 eV; (0/−1) at 1.61 eV.", "Only the nearest neighbours are listed, so longer bonds may be left out.", "An element's sites are numbered in the order in which the structure lists them.", "Every value leaves out spin–orbit coupling, which in r²SCAN hardly changes the host's gap.", "The host was relaxed with its symmetry kept. On a coarser k-mesh that both codes took, VASP's gap with the supercell's PAW files differs from our DFT code's in HSE06 by −0.022 eV (−0.5%), and in DD-RSH-CAM by −0.020 eV (−0.4%).", "DD-RSH-CAM's share of exact exchange comes from the electronic permittivity in r²SCAN, and wasn't made self-consistent. Fitted to the screening in the random-phase approximation on r²SCAN's bands, its inverse range is 1.48 Å⁻¹.", "The search can still miss a lower structure. In 91 settled defects of a random sample, twelve further random starting structures at each charge that they held lowered the least energy at some Fermi level by over 0.1 eV in 11, in r²SCAN's first supercell. The median of those falls was 0.4 eV (17% of the gap), and the largest 1.9 eV. Counting unstable charges too, 27 of 424 states fell by over 0.1 eV. This record's values include no such further random structures.", "To scale any error here, 0.1 eV is 2.4% of this crystal's gap in HSE06. The tests and other runs of ours that the methods' notes cite mostly used earlier builds of the programs."], "on r²SCAN": ["Aligned by the mean electrostatic potential, HSE06's valence-band top lies 0.86 eV below r²SCAN's, and its conduction-band bottom 0.34 eV above r²SCAN's, whose gap is 3.00 eV with the supercell's settings. Unless it is said below, a deep level stays put while those edges move, so its depth changes by that edge's shift.", "With r²SCAN, VASP also relaxed the states that are stable or nearly so in a larger supercell, of 160 atoms whose images lie 12.2 Å apart, and corrected them likewise. That changed their energies by −0.01 eV at +3, +0.01 eV at +1, −0.01 eV at 0 with the hole trapped and +0.03 eV at −1. The results include those changes, while the structures and the relaxation that follows a capture are the first cell's. Any other charge takes the change of the nearest one that was repeated without a trapped carrier. Counting from the valence-band top, the first cell alone gave (+3/+1) unsettled at 0.11 eV; (+1/0) unsettled at 0.27 eV; (0/−1) at 1.56 eV.", "The level (+1/0) isn't settled, since if the localised hole comes out too deep, it comes out too near the valence band. The crossing (+1/−1) doesn't depend on that, and lies 0.93 eV above the valence-band top. At the level (0/−1) the hole is localised on a single O (one with 1 Be and 2 Ga neighbours). Its energy is taken from the orbital that it empties, in the distorted cell with that orbital filled, since r²SCAN would spread it out, and moves with the valence-band top from r²SCAN to HSE06.", "At a charge of −1, it has 4 O at 1.64 to 1.80 Å, where Ga had 4 O at 1.83 to 1.87 Å. At a charge of +1, it has 4 O at 1.56 to 1.68 Å, where Ga had 4 O at 1.83 to 1.87 Å, and lies 0.4 Å off the site, and one O atom has moved 0.9 Å towards the defect's site, and two O have formed a bond of 1.51 Å. At a charge of 0 the defect has the localised hole. 82% of its orbital is on one O. The O's bond to Be, of 1.68 Å, lengthens by 0.13 Å, and its 2 bonds to Ga, of 1.93 Å, lengthen by 0.16 Å.", "At a charge of 0 the defect can capture an electron from the conduction-band bottom, which frees 2.60 eV. The atoms then move, by 2.0 amu^½ Å in mass-weighted distance, and give 1.19 eV to phonons, so the emission peaks at 1.40 eV. Of that relaxation, 0.37 eV is the correction for the cell's size, mostly for the ions' polarisation beyond it. The motion and its forces are only those within the cell. By the forces that set off that motion, the phonons' mean energy is 61 meV, and so the Huang–Rhys factor is 20. That makes the band 0.64 eV wide at half its height in the cold, and 0.70 eV at 300 K. The two states' parabolas cross 0.41 eV up, which is the classical barrier to capture without light. Any error in HSE06's gap passes into these energies. Stiff modes rule the phonons' mean energy, so the Huang–Rhys factor is a lower bound. In our tests of an earlier version of this method in GaN, emission peaks were 0.15 to 0.9 eV too low, or 4 to 26% of its gap.", "These further numbers aren't settled. A state at a charge of +2 isn't counted, since this method can't put a further, loosely held hole on the same footing as the trapped first one. If it is counted, then by r²SCAN's own states, at +3, +2, +1, 0 and −1, without the trapped one, (+3/+2) lies 0.30 eV inside the valence band, and (+2/+1) lies 0.55 eV above the valence-band top.", "At a charge of +3, some of the holes are in a bond between the host's own O atoms. In r²SCAN the lowest such bond that we found in the perfect crystal, calculated likewise, has its own level (+2/0) 0.21 eV above the valence-band top. The defect's state in r²SCAN lies 0.17 eV higher than it would with such holes in such bonds far away, so they are taken as the host's, and that method counts no charge from +3 up. By this method a hole also traps itself in the perfect crystal, by 0.68 eV, so no more than the rest of its depth binds it to the defect. Whether a charge more positive than +1 is stable isn't known, since that turns on an energy that this method can't give.", "These numbers aren't settled, and are only for information. Counted from the valence-band top, the runs put the level (+3/+1) at 0.12 eV and the level (+1/0) at 0.25 eV.", "O₂ is taken as no richer than at 1000 K and 1 bar, and all else is at 0 K. With the Fermi level less than 0.67 eV below the conduction-band bottom its energy is below zero, so it would form until it had pushed the Fermi level back.", "HSE06 often makes so wide a gap too narrow, by a few tenths of an eV or, in the widest, by over 2 eV, so levels may lie further from one edge or both than is given, and one just inside the true gap may be missed. The edges' error also passes into the formation energies of charged states, and of those with a shallow or localised carrier.", "The chemical potentials rest on energies at 0 K in r²SCAN, by our DFT code, of the elements, the host and any competing phases, each relaxed within its symmetry and searched for lower magnetic states in small cells. Those phases were picked from lists of known and predicted crystals by earlier calculations and learned potentials' estimates, so one may have been missed. Unmeasured cells that seem to be only the host with a little of the guest weren't counted.", "Between the charges +3 and +1 this Be's Bader charge changes by only 0.01 e, so the carriers that make that difference probably lie mostly on the host's atoms.", "Between the charges +1 and −1 this Be's Bader charge changes by only 0.01 e, so the carriers that make that difference probably lie mostly on the host's atoms.", "This Be has no valence electron left to give once the defect's charge is −1, so at +1 and +3 the further holes are on the host's atoms."], "on HSE06": ["Our DFT code then relaxed the perfect cell and nine of the defect's structures in HSE06, on the same lattice. The perfect cell's atoms moved by up to 0.02 Å, which gained 0.03 eV, and the defect's structures were given the same moves beforehand. The valence-band top and the gap of 4.21 eV are HSE06's by our DFT code for the crystal's own cell, whose atoms were relaxed likewise, but on a k-mesh and with its symmetry kept. That widened the gap by 0.01 eV.", "At each structure's end our DFT code searched for a lower electronic state, with the net spin free. The atoms were held in that search, so it can miss a state that is lower only once they have moved. For the states that count it found none more than 0.03 eV lower.", "At a charge of +3 the defect was also relaxed from the structure and spin that it first had in DD-RSH-CAM, which gave no clearly lower state that it holds tightly. Last, this hybrid relaxed the defect straight from each supplied structure. At +2 that gave the state that counts, whose gain on relaxing is from there. At +3 that gave no clearly lower state that is counted.", "With r²SCAN, VASP also relaxed the states that are stable or nearly so in a larger supercell, of 160 atoms whose images lie 12.2 Å apart, and corrected them likewise. That changed their energies by −0.01 eV at +3, +0.01 eV at +1, −0.01 eV at 0 and +0.03 eV at −1. HSE06 wasn't run in that cell, and its energies at those charges are given the same changes. Any other charge takes the change of the nearest one that was repeated without a trapped carrier. Where its own hole is spread and not trapped, that state takes the change of the one without it. But the hybrid's state takes +0.07 eV at +2 instead, which is r²SCAN's change for another of its structures or spins.", "As the Fermi level rises through the gap, the defect's charge goes from +2 to +1, then 0, then −1. (+2/+1) lies 0.62 eV above the valence-band top and 3.59 eV below the conduction-band bottom. (+1/0) lies 0.96 eV above the valence-band top and 3.25 eV below the conduction-band bottom. (0/−1) lies 1.22 eV above the valence-band top and 2.99 eV below the conduction-band bottom.", "Counting from the valence-band top, the study from r²SCAN's energies, in HSE06's gap of 4.20 eV on r²SCAN's structure, has (+3/+1) unsettled at 0.12 eV; (+1/0) unsettled at 0.25 eV; (0/−1) at 1.60 eV. That study's energy at a charge of 0 isn't plain r²SCAN's, whose self-interaction tends to spread a carrier. The trapped hole's energy is taken from its orbital, as calculated in the same structure without that carrier. Not all of that study's levels are settled.", "At a charge of −1, it has 4 O at 1.64 to 1.81 Å, where Ga had 4 O at 1.83 to 1.86 Å. At a charge of 0, with one unpaired electron and 85% of the atoms' spin on one O, it has 4 O at 1.62 to 1.85 Å, where Ga had 4 O at 1.83 to 1.86 Å. At a charge of +1, it has 4 O at 1.57 to 1.67 Å, where Ga had 4 O at 1.83 to 1.86 Å, and lies 0.4 Å off the site, and one O atom has moved 0.9 Å towards the defect's site, and two O have formed a bond of 1.49 Å. At a charge of +2, with one unpaired electron and 92% of the atoms' spin on two O, it has 3 O at 1.51 to 1.65 Å, where Ga had 4 O at 1.83 to 1.86 Å (of which 1 O is now 2.14 Å away), and lies 0.7 Å off the site, and one O atom has moved 1.1 Å towards the defect's site, and two O have formed a bond of 1.30 Å.", "At a charge of +3 it can rearrange, but the best such structure that was found misses being stable by 0.11 eV where it comes nearest: it has 4 O at 1.59 to 1.73 Å, where Ga had 4 O at 1.83 to 1.86 Å (of which 2 O are now 2.43 to 3.04 Å away), and lies 1.7 Å off the site, and one O atom has moved 1.9 Å off its site, and two O have formed a bond of 1.40 Å.", "The defect's own relaxation in HSE06 gained 0.94 eV at +3, 0.41 eV at +2, 0.05 eV at +1, 0.04 eV at 0 and 0.02 eV at −1. With self-interaction taken out, the study in r²SCAN traps a hole 1.60 eV from the valence-band top, at a charge of 0. Methods can differ by half an eV or more on such a carrier, even on one structure.", "At a charge of 0 the defect can capture an electron from the conduction-band bottom, which frees 2.99 eV. The atoms then move, by 2.5 amu^½ Å in mass-weighted distance, and give 1.55 eV to phonons, so the emission peaks at 1.44 eV. Of that relaxation, 0.39 eV is the correction for the cell's size, mostly for the ions' polarisation beyond it. The motion and its forces are only those within the cell. By the forces that set off that motion, the phonons' mean energy is 58 meV, and so the Huang–Rhys factor is 27. That makes the band 0.71 eV wide at half its height in the cold, and 0.79 eV at 300 K. The two states' parabolas cross 0.33 eV up, which is the classical barrier to capture without light. Any error in HSE06's gap passes into these energies. Stiff modes rule the phonons' mean energy, so the Huang–Rhys factor is a lower bound. This hybrid's light, as it's calculated here, wasn't checked against measurement.", "In the study in r²SCAN, the last hole at a charge of +1 is bound hardly more deeply, if at all, than one that traps itself in the perfect crystal, which gains 0.68 eV with its self-interaction avoided. So it may belong or pass to the host, and that charge may not be stable. HSE06 often makes so wide a gap too narrow, by a few tenths of an eV or, in the widest, by over 2 eV, so levels may lie further from one edge or both than is given, and one just inside the true gap may be missed.", "The search can miss holes that are trapped on separate anions, and the hybrid was given a further start for them only where its notes say so, on one choice of atoms. So a state with several holes may lie lower than any here, by some tenths of an eV or more, which would move or add levels on the valence band's side.", "This Be has no valence electron left to give once the defect's charge is −1, so at +1 the further holes are on the host's atoms."], "on DD-RSH-CAM": ["Our DFT code then relaxed the perfect cell and ten of the defect's structures in DD-RSH-CAM, on the same lattice. The perfect cell's atoms moved by up to 0.06 Å, which gained 0.18 eV, and the defect's structures were given the same moves beforehand. The valence-band top and the gap of 5.72 eV are DD-RSH-CAM's by our DFT code for the crystal's own cell, whose atoms were relaxed likewise, but on a k-mesh and with its symmetry kept. That widened the gap by 0.04 eV. DD-RSH-CAM's share of exact exchange falls from 100% at short range to 26% at long range, which is the inverse of the crystal's electronic permittivity, and is half way between at 0.3 Å.", "At a charge of +3, some of the holes are in a bond between the host's own O atoms. In DD-RSH-CAM the lowest such bond that we found in the perfect crystal, calculated likewise, has its own level (+2/0) 1.40 eV above the valence-band top. The defect's state in DD-RSH-CAM lies 0.15 eV higher than it would with such holes in such bonds far away, so they are taken as the host's, and that method counts no charge from +3 up. Whether a charge more positive than +2 is stable isn't known.", "At each structure's end our DFT code searched for a lower electronic state, with the net spin free. The atoms were held in that search, so it can miss a state that is lower only once they have moved. For the states that count it found none more than 0.03 eV lower.", "At a charge of +3 the defect was also relaxed from the structure and spin that it first had in HSE06, which gave no clearly lower state that it holds tightly. At a charge of +1 the defect was also relaxed from this hybrid's state at a charge of 0, with a further hole put on another O nearby, which gave no clearly lower state with that hole trapped. Last, this hybrid relaxed the defect straight from each supplied structure. At +2 that gave the state that counts, whose gain on relaxing is from there. At +3 that gave no clearly lower state that is counted.", "With r²SCAN, VASP also relaxed the states that are stable or nearly so in a larger supercell, of 160 atoms whose images lie 12.2 Å apart, and corrected them likewise. That changed their energies by −0.01 eV at +3, +0.01 eV at +1, −0.01 eV at 0 and +0.03 eV at −1. DD-RSH-CAM wasn't run in that cell, and its energies at those charges are given the same changes. Any other charge takes the change of the nearest one that was repeated without a trapped carrier. Where its own hole is spread and not trapped, that state takes the change of the one without it. But the hybrid's state takes +0.07 eV at +2 instead, which is r²SCAN's change for another of its structures or spins.", "As the Fermi level rises through the gap, the defect's charge seems to go from +3 to +2, then +1, then 0, then −1. (+3/+2) isn't settled, and came out 0.80 eV above the valence-band top and 4.92 eV below the conduction-band bottom. (+2/+1) lies 1.85 eV above the valence-band top and 3.88 eV below the conduction-band bottom. (+1/0) lies 1.91 eV above the valence-band top and 3.82 eV below the conduction-band bottom. (0/−1) lies 2.60 eV above the valence-band top and 3.12 eV below the conduction-band bottom.", "Counting from the valence-band top, the study from r²SCAN's energies, in HSE06's gap of 4.2 eV, has (+3/+1) unsettled at 0.12 eV; (+1/0) unsettled at 0.25 eV; (0/−1) at 1.60 eV. That puts (0/−1) 2.60 eV below HSE06's conduction-band bottom. That study's energy at a charge of 0 isn't plain r²SCAN's, whose self-interaction tends to spread a carrier. The trapped hole's energy is taken from its orbital, as calculated in the same structure without that carrier. Not all of that study's levels are settled.", "At a charge of −1, it has 4 O at 1.65 to 1.85 Å, where Ga had 4 O at 1.83 to 1.87 Å. At a charge of 0, with one unpaired electron and 90% of the atoms' spin on one O, it has 4 O at 1.61 to 1.87 Å, where Ga had 4 O at 1.83 to 1.87 Å, and lies 0.3 Å off the site. At a charge of +1, it has 4 O at 1.57 to 1.67 Å, where Ga had 4 O at 1.83 to 1.87 Å, and lies 0.4 Å off the site, and one O atom has moved 0.9 Å towards the defect's site, and two O have formed a bond of 1.46 Å. At a charge of +2, with one unpaired electron and 95% of the atoms' spin on two O, it has 3 O at 1.50 to 1.64 Å, where Ga had 4 O at 1.83 to 1.87 Å (of which 1 O is now 2.15 Å away), and lies 0.7 Å off the site, and one O atom has moved 1.1 Å towards the defect's site, and two O have formed a bond of 1.29 Å. At a charge of +3, it has 3 O at 1.52 to 1.57 Å, where Ga had 4 O at 1.83 to 1.87 Å (of which 2 O are now 2.29 to 2.89 Å away), and lies 1.6 Å off the site, and one O atom has moved 2.0 Å off its site, and two O have formed a bond of 1.38 Å.", "With self-interaction taken out, the study in r²SCAN traps a hole 1.60 eV from the valence-band top, at a charge of 0. Methods can differ by half an eV or more on such a carrier, even on one structure.", "At a charge of 0 the defect can capture an electron from the conduction-band bottom, which frees 3.12 eV. The atoms then move, by 2.7 amu^½ Å in mass-weighted distance, and give 1.74 eV to phonons, so the emission peaks at 1.38 eV. Of that relaxation, 0.41 eV is the correction for the cell's size, mostly for the ions' polarisation beyond it. The motion and its forces are only those within the cell. By the forces that set off that motion, the phonons' mean energy is 58 meV, and so the Huang–Rhys factor is 30. That makes the band 0.75 eV wide at half its height in the cold, and 0.83 eV at 300 K. The two states' parabolas cross 0.27 eV up, which is the classical barrier to capture without light. Any error in DD-RSH-CAM's gap passes into these energies. Stiff modes rule the phonons' mean energy, so the Huang–Rhys factor is a lower bound. This hybrid's light, as it's calculated here, wasn't checked against measurement.", "The charge +1 is stable by only 0.03 eV, which is within this method's error, so it may not be stable at all. In the study in r²SCAN, the last hole at a charge of +1 is bound hardly more deeply, if at all, than one that traps itself in the perfect crystal, which gains 0.68 eV with its self-interaction avoided. So it may belong or pass to the host, and that charge may not be stable. In our tests on oxides of Zn, Cd or main-group metals, DD-RSH-CAM's gap was usually wider than the measured one, in nine of them by 0.7 eV on average. So this gap may be too wide, and levels may lie nearer one edge or both than is given.", "The search can miss holes that are trapped on separate anions, and the hybrid was given a further start for them only where its notes say so, on one choice of atoms. So a state with several holes may lie lower than any here, by some tenths of an eV or more, which would move or add levels on the valence band's side.", "This Be has no valence electron left to give once the defect's charge is −1, so at +1 and +3 the further holes are on the host's atoms."]}, "run_times": ["HSE06 single point, with a search for lower states, in our DFT code (80 atoms): 228 s on 8 vCPUs (AMD EPYC).", "HSE06 relaxation, with a search for lower states, in our DFT code, 7 runs (80 atoms): 163 to 1,437 s each on 8 vCPUs (AMD EPYC, Intel Xeon).", "HSE06 band edges of the host in our DFT code (10 atoms): 18 s on 16 vCPUs (AMD EPYC).", "HSE06 relaxation of the host's own cell in our DFT code (10 atoms): 97 s on 8 vCPUs (Intel Xeon).", "HSE06 band edges of the host in our DFT code (10 atoms): 29 s on 8 vCPUs (AMD EPYC).", "HSE06 relaxation, with a search for lower states, in our DFT code (80 atoms): 30 s on one H200.", "DD-RSH-CAM single point, with a search for lower states, in our DFT code (80 atoms): 378 s on 8 vCPUs (AMD EPYC).", "DD-RSH-CAM relaxation, with a search for lower states, in our DFT code, 8 runs (80 atoms): 300 to 2,034 s each on 8 vCPUs (AMD EPYC, Intel Xeon).", "DD-RSH-CAM band edges of the host in our DFT code (10 atoms): 24 s on 16 vCPUs (AMD EPYC).", "DD-RSH-CAM relaxation of the host's own cell in our DFT code (10 atoms): 240 s on 8 vCPUs (Intel Xeon).", "DD-RSH-CAM band edges of the host in our DFT code (10 atoms): 210 s on 8 vCPUs (Intel Xeon).", "DD-RSH-CAM relaxation, with a search for lower states, in our DFT code (80 atoms): 30 s on one H200.", "HSE06 relaxation, with a search for lower states, in our DFT code, 2 runs (80 atoms): 20 to 33 s each on one H100.", "HSE06 single point, with a search for lower states, in our DFT code (80 atoms): 22 s on one H200.", "DD-RSH-CAM relaxation, with a search for lower states, in our DFT code, 2 runs (80 atoms): 25 to 49 s each on one H100.", "DD-RSH-CAM single point, with a search for lower states, in our DFT code (80 atoms): 11 s on one H200.", "HSE06 single point of a reference in our DFT code, 2 runs (2 to 4 atoms): 10 to 37 s each on 8 vCPUs (AMD EPYC).", "r²SCAN single point, with a search for lower states, in our DFT code, 5 runs (80 atoms): 39 to 70 s each on 8 vCPUs (AMD EPYC).", "r²SCAN single point of a reference in our DFT code, 2 runs (2 to 4 atoms): 3 to 4 s each on 8 vCPUs (AMD EPYC)."]}